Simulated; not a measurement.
{"formula": "Zr3GaN", "space_group": "Cmcm", "property": "plasma frequency and Fermi velocity", "method": {"name": "r²SCAN", "program": "The DFT code and BoltzTraP2 26.3.1", "known_error": "In our tests on 28 metals, its plasma frequencies missed the measured ones by 13% in the median and were mostly too high, most of all in the magnets Fe and FeSn, at 1.7 and 2.6 times the measured."}, "notes": ["BoltzTraP2 interpolated the bands from 220 irreducible k-points. The sums over the Fermi surface are at 300 K, without spin–orbit coupling. The plasma frequency is Drude's, unscreened. All electrons are taken to have one mean free path λ, which isn't calculated. Correlations that make electrons heavier are left out."], "structure": {"cell": {"a": 3.399, "b": 11.408, "c": 8.849}, "sites": [["Zr", "4c", 0, 0.0509, 0.25], ["Zr", "8f", 0, 0.3729, 0.0471], ["Ga", "4c", 0, 0.7472, 0.25], ["N", "4a", 0, 0, 0]], "relaxed_in": "r²SCAN", "starting_structure": "a calculated one, made by putting other elements into a structure from the Materials Project or the Crystallography Open Database and relaxing it with the learned potential PET-OMat"}, "values": {"plasma_frequency_eV": 3.83, "rms_fermi_velocity_1e5_m_per_s": 4.37, "resistivity_times_mean_free_path_1e-16_ohm_m2": 15.4, "lowest_plasma_frequency_eV": 2.17, "highest_plasma_frequency_eV": 5.35, "resistivity_times_mean_free_path_along_best_axis_1e-16_ohm_m2": 8.42, "resistivity_times_mean_free_path_along_worst_axis_1e-16_ohm_m2": 45.2}, "ground_state": {"method": "r²SCAN", "program": "dft", "energy_above_hull_meV_per_atom": 0, "magnetic_order": "none"}, "notes_on_the_results": {"notes": ["The plasma frequency is 5.35 eV along a, 3.26 along c and 2.17 along b, with a root mean square of 3.83.", "The resistivity times λ is 8.42 × 10⁻¹⁶ Ω m² along a, 18.5 along c and 45.2 along b, with a harmonic mean of 15.4."]}, "run_times": {"this_property": ["r²SCAN single point with band energies, 3 runs (10 atoms, 288 k-points): from 7 s (bands at 88 k-points) to 11 s (bands at 320 k-points) on 16 vCPUs (AMD EPYC), summing to 28 s.", "BoltzTraP2, band interpolation and Boltzmann transport, 2 runs (10 atoms, 7 bands): 4 s (88 irreducible k-points) and 4 s (220 irreducible k-points) on 4 vCPUs (AMD EPYC).", "Together these used 8.0 vCPU-minutes."]}}